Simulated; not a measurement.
{"formula": "Sr2YMoO6", "space_group": "C2/m", "property": "effective masses", "method": {"name": "r²SCAN+U without spin–orbit coupling or phonons, as the bare bands' conductivity masses, averaged over each edge's carriers at 300 K", "program": "The DFT code and BoltzTraP2 26.3.1"}, "notes": ["A carrier's mass is the harmonic mean over directions.", "The distance to the next band is the least at one k-point, among the states within 0.1 eV of the edge.", "The masses are averaged over magnetic domains.", "The moments are held in their order, which a real crystal may have lost at 300 K. Another order, even of nearly the same energy, can halve or double a heavy mass.", "These masses can depend strongly on the U, and with the same U two codes differed by a quarter in one of our tests. Real carriers in such a crystal may hop as small polarons, which are left out.", "The remaining notes are on the crystal's structure and ground state.", "The gap in r²SCAN+U may be too narrow, but a U on Mo or W can also open a gap in a crystal that is really a metal.", "r²SCAN+U can choose the wrong magnetic order, or give one to a crystal that really has none.", "A U can give moments to a compound with one d electron that really has none, as it does the metal SrVO₃, and VO₂, whose ions really pair."], "caution": "Some of these results are doubtful; see the notes after them.", "values": {"electron_mass_mₑ": 1.1, "electron_masses_by_direction_mₑ": {"at 5° from the normal to the bc plane": 0.77, "at 5° from c": 1.5, "along b": 1.5}, "electron_density_of_states_mass_mₑ": 2.3, "effective_density_of_conduction_states_at_300_K_per_cm3": 8.9e+19, "distance_to_the_next_conduction_band_of_its_spin_eV": 0.14, "hole_mass_mₑ": 6.8, "hole_masses_by_direction_mₑ": {"along b": 4.4, "at 11° from c": 5.6, "at 11° from the normal to the bc plane": 28}, "hole_density_of_states_mass_mₑ": 11, "effective_density_of_valence_states_at_300_K_per_cm3": 9.2e+20, "distance_to_the_next_valence_band_of_its_spin_eV": 1.64}, "structure": {"cell": {"a": 9.956, "b": 5.865, "c": 5.883, "beta": 125.62}, "sites": [["Sr", "4i", 0.2477, 0, 0.7316], ["Y", "2a", 0, 0, 0], ["Mo", "2d", 0, 0.5, 0.5], ["O", "4i", 0.2726, 0, 0.1864], ["O", "8j", 0.049, 0.2604, 0.3128]], "relaxed_in": "r²SCAN+U (U = 2.7 eV on Mo)", "starting_structure": "a calculated one, made by putting other elements into a structure from the Materials Project or the Crystallography Open Database and relaxing it with the learned potential PET-OMat"}, "ground_state": {"method": "r²SCAN+U", "program": "dft", "energy_above_hull_meV_per_atom": 0, "magnetic_order": "antiferromagnetic"}, "notes_on_the_results": {"notes": ["The magnetic cell is twice as large as the crystal's primitive cell. That folds the bands, so the next band can be the same one, brought from another wavevector."], "on_the_method": {"known_error": "We have no test on magnets or on bands as narrow as its holes', whose masses depend strongly on the functional and the U, and whose real carriers often hop as small polarons."}}, "run_times": {"this_property": ["r²SCAN+U single point with band energies, 6 runs (20 atoms, 150 k-points, spin-polarised): from 15 s (bands at 1 k-point) to 90 s (bands at 320 k-points) on 16 vCPUs (AMD EPYC), summing to 6.0 min.", "BoltzTraP2, band interpolation and Boltzmann transport (20 atoms, 6 bands, 626 irreducible k-points): 5 s on 4 vCPUs (Intel Xeon).", "Together these used 97 vCPU-minutes."]}}